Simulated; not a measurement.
{"series": "Ions by the loss of X from Si(CH2tBu)X3, in the gas", "what_changes": "the ligand X", "about": "These values are gathered from the members' own records, and the series may have further members that aren't given here. A pair of members is compared in the methods that have both. The methods disagree on it if two put it in opposite orders, each by more than any stated margin, and it's otherwise too close to tell if one is within that margin. Signs are counted likewise. A percentage is null where the mean size is within the margin. Agreement between methods doesn't show that they're right.", "quantities": [{"quantity": "the threshold at 0 K of dissociative attachment, with the electron on what is lost, in eV", "methods_and_checks": ["A threshold is the least energy that an electron has to bring for the parts at rest, with no barrier or resonance calculated, and a negative one means that the step gives out energy. Single points in PySCF, in a triple-zeta basis with diffuse functions (quadruple zeta for CCSD(T)), on ωB97X-D3(BJ) structures, with a shared spin–orbit shift and, unless the value is vertical, zero-point energy. A member may never have been made. Each ion has the lowest form that any start reached. Other isomers weren't searched for, and may lie lower. Thresholds of attachment aren't checked against measurements."], "members": [{"member": "e⁻ + SiH3(CH2tBu) → SiH2(CH2tBu) + H⁻ (X = H)", "ωB97M-V": 3.18, "PBE0-D3(BJ)": 3.11, "r²SCAN-D4": 3.03, "B2GP-PLYP-D3(BJ)": 3.31, "CCSD(T)": 3.19}, {"member": "e⁻ + SiMe3(CH2tBu) → SiMe2(CH2tBu) + CH3⁻ (X = Me)", "ωB97M-V": 3.92, "PBE0-D3(BJ)": 3.79, "r²SCAN-D4": 3.68, "B2GP-PLYP-D3(BJ)": 3.83, "CCSD(T)": 3.83}, {"member": "e⁻ + Si(CH2tBu)F3 → Si(CH2tBu)F2 + F⁻ (X = F)", "ωB97M-V": 3.71, "PBE0-D3(BJ)": 3.52, "r²SCAN-D4": 3.58, "B2GP-PLYP-D3(BJ)": 3.6, "CCSD(T)": 3.74}, {"member": "e⁻ + Si(CH2tBu)Cl3 → Si(CH2tBu)Cl2 + Cl⁻ (X = Cl)", "ωB97M-V": 1.24, "PBE0-D3(BJ)": 1.1, "r²SCAN-D4": 1.04, "B2GP-PLYP-D3(BJ)": 1.16, "CCSD(T)": 1.22}, {"member": "e⁻ + Si(CH2tBu)(OMe)3 → Si(CH2tBu)(OMe)2 + OCH3⁻ (X = OMe, methoxo)", "ωB97M-V": 3.82, "PBE0-D3(BJ)": 3.56, "r²SCAN-D4": 3.51, "B2GP-PLYP-D3(BJ)": 3.73}], "agreement": {"margin": 0.05, "all methods": {"on_each_member's_sign": {"agree": 5, "disagree": 0}, "on_each_pair's_order": {"agree": 9, "disagree": 1}}, "PBE0-D3(BJ) against ωB97M-V": {"on_each_member's_sign": {"agree": 5, "disagree": 0}, "on_each_pair's_order": {"agree": 9, "disagree": 0, "too_close_to_tell": 1}, "mean_difference": -0.158, "mean_absolute_difference_as_percent_of_the_mean_size": 5.0, "mean_absolute_difference_in_changes_between_members_as_percent_of_their_mean_size": 7.3}, "r²SCAN-D4 against ωB97M-V": {"on_each_member's_sign": {"agree": 5, "disagree": 0}, "on_each_pair's_order": {"agree": 9, "disagree": 1}, "mean_difference": -0.206, "mean_absolute_difference_as_percent_of_the_mean_size": 6.5, "mean_absolute_difference_in_changes_between_members_as_percent_of_their_mean_size": 7.5}, "B2GP-PLYP-D3(BJ) against ωB97M-V": {"on_each_member's_sign": {"agree": 5, "disagree": 0}, "on_each_pair's_order": {"agree": 10, "disagree": 0}, "mean_difference": -0.048, "mean_absolute_difference_as_percent_of_the_mean_size": 3.2, "mean_absolute_difference_in_changes_between_members_as_percent_of_their_mean_size": 8.2}, "CCSD(T) against ωB97M-V": {"on_each_member's_sign": {"agree": 4, "disagree": 0}, "on_each_pair's_order": {"agree": 6, "disagree": 0}, "mean_difference": -0.0175, "mean_absolute_difference_as_percent_of_the_mean_size": 1.2, "mean_absolute_difference_in_changes_between_members_as_percent_of_their_mean_size": 4.6}}}, {"quantity": "the threshold at 0 K of dissociative ionisation, in eV", "methods_and_checks": ["A threshold is the least energy that an electron has to bring for the parts at rest, with no barrier or resonance calculated, and a negative one means that the step gives out energy. Single points in PySCF, in a triple-zeta basis with diffuse functions (quadruple zeta for CCSD(T)), on ωB97X-D3(BJ) structures, with a shared spin–orbit shift and, unless the value is vertical, zero-point energy. A member may never have been made. Each ion has the lowest form that any start reached. Other isomers weren't searched for, and may lie lower. The check that follows covers only the members that are marked as within it. On 16 measured thresholds of dissociative ionisation (of halomethanes, three hydrides and three carbonyls), ωB97M-V is off by a mean of 0.25 eV (2.1%), which passes the limit of 3% that was set beforehand, as do its trends."], "members": [{"member": "e⁻ + SiH3(CH2tBu) → SiH2(CH2tBu)⁺ + H + 2 e⁻ (X = H)", "ωB97M-V": 10.55, "PBE0-D3(BJ)": 10.45, "r²SCAN-D4": 10.56, "B2GP-PLYP-D3(BJ)": 10.55, "CCSD(T)": 10.7}, {"member": "e⁻ + SiMe3(CH2tBu) → SiMe2(CH2tBu)⁺ + CH3 + 2 e⁻ (X = Me)", "ωB97M-V": 9.72, "PBE0-D3(BJ)": 9.64, "r²SCAN-D4": 9.54, "B2GP-PLYP-D3(BJ)": 9.68, "CCSD(T)": 9.85}, {"member": "e⁻ + Si(CH2tBu)Cl3 → Si(CH2tBu)Cl2⁺ + Cl + 2 e⁻ (X = Cl)", "ωB97M-V": 11.56, "PBE0-D3(BJ)": 11.5, "r²SCAN-D4": 11.55, "B2GP-PLYP-D3(BJ)": 11.52, "CCSD(T)": 11.63}, {"member": "e⁻ + Si(CH2tBu)(OMe)3 → Si(CH2tBu)(OMe)2⁺ + OCH3 + 2 e⁻ (X = OMe, methoxo)", "ωB97M-V": 10.78, "PBE0-D3(BJ)": 10.62, "r²SCAN-D4": 10.63, "B2GP-PLYP-D3(BJ)": 10.81}], "agreement": {"margin": 0.05, "all methods": {"on_each_member's_sign": {"agree": 4, "disagree": 0}, "on_each_pair's_order": {"agree": 6, "disagree": 0}}, "PBE0-D3(BJ) against ωB97M-V": {"on_each_member's_sign": {"agree": 4, "disagree": 0}, "on_each_pair's_order": {"agree": 6, "disagree": 0}, "mean_difference": -0.1, "mean_absolute_difference_as_percent_of_the_mean_size": 0.9, "mean_absolute_difference_in_changes_between_members_as_percent_of_their_mean_size": 5.6}, "r²SCAN-D4 against ωB97M-V": {"on_each_member's_sign": {"agree": 4, "disagree": 0}, "on_each_pair's_order": {"agree": 6, "disagree": 0}, "mean_difference": -0.0825, "mean_absolute_difference_as_percent_of_the_mean_size": 0.8, "mean_absolute_difference_in_changes_between_members_as_percent_of_their_mean_size": 12.3}, "B2GP-PLYP-D3(BJ) against ωB97M-V": {"on_each_member's_sign": {"agree": 4, "disagree": 0}, "on_each_pair's_order": {"agree": 6, "disagree": 0}, "mean_difference": -0.0125, "mean_absolute_difference_as_percent_of_the_mean_size": 0.3, "mean_absolute_difference_in_changes_between_members_as_percent_of_their_mean_size": 4.3}, "CCSD(T) against ωB97M-V": {"on_each_member's_sign": {"agree": 3, "disagree": 0}, "on_each_pair's_order": {"agree": 3, "disagree": 0}, "mean_difference": 0.117, "mean_absolute_difference_as_percent_of_the_mean_size": 1.1, "mean_absolute_difference_in_changes_between_members_as_percent_of_their_mean_size": 4.3}}}, {"quantity": "the threshold at 0 K of dissociative attachment, with the electron on what remains, in eV", "methods_and_checks": ["A threshold is the least energy that an electron has to bring for the parts at rest, with no barrier or resonance calculated, and a negative one means that the step gives out energy. Single points in PySCF, in a triple-zeta basis with diffuse functions (quadruple zeta for CCSD(T)), on ωB97X-D3(BJ) structures, with a shared spin–orbit shift and, unless the value is vertical, zero-point energy. A member may never have been made. Each ion has the lowest form that any start reached. Other isomers weren't searched for, and may lie lower. Thresholds of attachment aren't checked against measurements."], "members": [{"member": "e⁻ + SiH3(CH2tBu) → SiH2(CH2tBu)⁻ + H (X = H)", "ωB97M-V": 2.62, "PBE0-D3(BJ)": 2.56, "r²SCAN-D4": 2.59, "B2GP-PLYP-D3(BJ)": 2.69, "CCSD(T)": 2.64}, {"member": "e⁻ + SiMe3(CH2tBu) → SiMe2(CH2tBu)⁻ + CH3 (X = Me)", "ωB97M-V": 2.91, "PBE0-D3(BJ)": 2.87, "r²SCAN-D4": 2.72, "B2GP-PLYP-D3(BJ)": 2.88, "CCSD(T)": 2.82}, {"member": "e⁻ + Si(CH2tBu)Cl3 → Si(CH2tBu)Cl2⁻ + Cl (X = Cl)", "ωB97M-V": 2.51, "PBE0-D3(BJ)": 2.55, "r²SCAN-D4": 2.6, "B2GP-PLYP-D3(BJ)": 2.53, "CCSD(T)": 2.49}, {"member": "e⁻ + Si(CH2tBu)(OMe)3 → Si(CH2tBu)(OMe)2⁻ + OCH3 (X = OMe, methoxo)", "ωB97M-V": 3.93, "PBE0-D3(BJ)": 3.81, "r²SCAN-D4": 3.82, "B2GP-PLYP-D3(BJ)": 4.09}], "agreement": {"margin": 0.05, "all methods": {"on_each_member's_sign": {"agree": 4, "disagree": 0}, "on_each_pair's_order": {"agree": 5, "disagree": 0, "too_close_to_tell": 1}}, "PBE0-D3(BJ) against ωB97M-V": {"on_each_member's_sign": {"agree": 4, "disagree": 0}, "on_each_pair's_order": {"agree": 5, "disagree": 0, "too_close_to_tell": 1}, "mean_difference": -0.045, "mean_absolute_difference_as_percent_of_the_mean_size": 2.2, "mean_absolute_difference_in_changes_between_members_as_percent_of_their_mean_size": 11.0}, "r²SCAN-D4 against ωB97M-V": {"on_each_member's_sign": {"agree": 4, "disagree": 0}, "on_each_pair's_order": {"agree": 5, "disagree": 0, "too_close_to_tell": 1}, "mean_difference": -0.06, "mean_absolute_difference_as_percent_of_the_mean_size": 3.5, "mean_absolute_difference_in_changes_between_members_as_percent_of_their_mean_size": 20.2}, "B2GP-PLYP-D3(BJ) against ωB97M-V": {"on_each_member's_sign": {"agree": 4, "disagree": 0}, "on_each_pair's_order": {"agree": 6, "disagree": 0}, "mean_difference": 0.055, "mean_absolute_difference_as_percent_of_the_mean_size": 2.3, "mean_absolute_difference_in_changes_between_members_as_percent_of_their_mean_size": 13.6}, "CCSD(T) against ωB97M-V": {"on_each_member's_sign": {"agree": 3, "disagree": 0}, "on_each_pair's_order": {"agree": 3, "disagree": 0}, "mean_difference": -0.03, "mean_absolute_difference_as_percent_of_the_mean_size": 1.6, "mean_absolute_difference_in_changes_between_members_as_percent_of_their_mean_size": 27.5}}}]}